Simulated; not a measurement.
{"formula": "CrV5O12", "space_group": "C2", "property": "effective masses", "method": {"name": "r²SCAN+U without spin–orbit coupling or phonons, as the bare bands' conductivity masses, averaged over each edge's carriers at 300 K", "program": "The DFT code and BoltzTraP2 26.3.1"}, "notes": ["A carrier's mass is the harmonic mean over directions.", "The distance to the next band is the least at one k-point, among the states within 0.1 eV of the edge.", "A density-of-states mass is that of one band with both spins which would hold as many carriers.", "The moments are held in their order, which a real crystal may have lost at 300 K. Another order, even of nearly the same energy, can halve or double a heavy mass.", "These masses can depend strongly on the U, and with the same U two codes differed by a quarter in one of our tests. Real carriers in such a crystal may hop as small polarons, which are left out.", "Coordinates of k are in the reciprocal axes of the conventional cell.", "The remaining notes are on the crystal's structure and ground state.", "In our tests on oxides, the gap in r²SCAN with a U missed measured ones by 0.5 eV on average, and was about as often too wide as too narrow.", "r²SCAN+U can choose the wrong magnetic order, or give one to a crystal that really has none."], "caution": "Some of these results are doubtful; see the notes after them.", "values": {"electron_mass_mₑ": 1.6, "electron_masses_by_direction_mₑ": {"along b": 1.1, "at 3° from a": 1.2, "at 3° from the normal to the ab plane": 6.2}, "electron_density_of_states_mass_mₑ": 1.2, "effective_density_of_conduction_states_at_300_K_per_cm3": 3.2e+19, "conduction_bottom_at": "zone-boundary point k = (1, 0, −0.5)", "distance_to_the_next_conduction_band_of_its_spin_eV": 0.29, "distance_to_the_conduction_bottom_of_the_other_spin_eV": 0.7, "hole_mass_mₑ": 13, "hole_masses_by_direction_mₑ": {"at 5° from [10−1]": 7.9, "along b": 15, "at 28° from the normal to the ab plane": 27}, "hole_density_of_states_mass_mₑ": 12, "effective_density_of_valence_states_at_300_K_per_cm3": 1e+21, "valence_top_at": "near k = (0.8, 0, 0.22)", "distance_to_the_next_valence_band_of_its_spin_eV": 0.01, "distance_to_the_valence_top_of_the_other_spin_eV": 1.99}, "structure": {"cell": {"a": 10.219, "b": 8.973, "c": 5.443, "beta": 110.25}, "sites": [["Cr", "2a", 0, 0.0005, 0], ["V", "2b", 0, 0.1624, 0.5], ["V", "4c", 0.208, 0.679, 0.0279], ["V", "4c", 0.2185, 0.4689, 0.5635], ["O", "4c", 0.098, 0.0096, 0.3818], ["O", "4c", 0.113, 0.1573, 0.8954], ["O", "4c", 0.1307, 0.3087, 0.4647], ["O", "4c", 0.1368, 0.6076, 0.721], ["O", "4c", 0.1585, 0.5757, 0.2379], ["O", "4c", 0.1641, 0.8668, 0.0492]], "relaxed_in": "r²SCAN+U (U = 1 eV on Cr and 1 eV on V)", "starting_structure": "a calculated one from the Alexandria database"}, "ground_state": {"method": "r²SCAN+U", "program": "dft", "energy_above_hull_meV_per_atom": 59, "magnetic_order": "ferromagnetic"}, "notes_on_the_results": {"notes": ["HSE06 puts the valence top at zone-boundary point k = (1, 0, −0.5), so the holes' masses may differ from these.", "The gap of these bands, 0.97 eV, is well under HSE06's, 2.11, but HSE06 can overstate the gaps of such compounds, so either may be the nearer."], "on_the_method": {"known_error": "We have no test on magnets or on bands as narrow as its holes', whose masses depend strongly on the functional and the U, and whose real carriers often hop as small polarons."}}, "run_times": {"this_property": ["r²SCAN+U single point with band energies, 6 runs (18 atoms, 196 k-points, spin-polarised): from 21 s (bands at 1 k-point) to 87 s (bands at 320 k-points) on 16 vCPUs (AMD EPYC), summing to 5.6 min.", "BoltzTraP2, band interpolation and Boltzmann transport (18 atoms, 7 bands, 450 irreducible k-points): 7 s on 4 vCPUs (AMD EPYC).", "Together these used 90 vCPU-minutes."]}}